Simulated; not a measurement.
{"step": "SiBr2I* → SiBrI* + Br*", "face": "tetragonal MoSi₂(112)", "about": "Part of a network of reactions for the thermal atomic layer deposition of MoSi2 on itself. The slab was cut from the crystal at rev-vdW-DF2's lattice (a = 3.215, c = 7.867 Å), and is 8.3 Å thick, with its lowest 57% of atoms held and Si outermost. In rev-vdW-DF2 it had the lowest surface energy of 19 endings of 9 low-index faces that aren't polar, each in its smallest cell, at chemical potentials midway between those of the film's equilibria with its two neighbouring solids. In rev-vdW-DF2's tests of this slab with Cl, CO and an adatom, a finer k-mesh than the energies' moved an energy of adsorption by up to 0.02 eV (1.8%), a wider cell (where the site was the same) by 0.03 eV (2.3%), and more held layers by 0.09 eV (7.4%), where the percentages are of those energies' mean size. Its outer atoms shift off their symmetric places, in patterns that lie within 0.02 eV a cell of one another. The film is taken to be this form of the crystal, though it may grow in another, or be amorphous.", "method": "Plane-wave PAW DFT in our DFT code. rev-vdW-DF2 made the structures and vibrations, from starts that learned potentials proposed, and r²SCAN+rVV10, optB88-vdW and RPBE are single points on those structures. optB88-vdW is close kin to rev-vdW-DF2, so their agreement shows little, and RPBE has no dispersion, so it binds large fragments too weakly. A star marks what is adsorbed. Each fragment is alone in its cell on a clean face, where a film that grows is crowded and rough. Energies are electronic, with no zero-point energy unless they say so. The slab is Mo24Si60, with its lowest 48 atoms held, in a cell of 1.24 nm² by 25 Å, with a dipole correction. Its k-mesh is 2×2 shifted for structures and 3×3 for energies, which are extrapolated from a Gaussian smearing of 0.2 eV. Each energy had a search for lower electronic states. rev-vdW-DF2's also tested for a magnet, and the other methods have spin only where it found one. Wavenumbers are with the slab held still, so by the reduced mass the stretch of a bond to one of its atoms is too low, by up to about half where that atom is much the lighter. Reactants and products are each at their lowest found, and apart, from runs that aren't among those timed here. Atoms count as bonded within 1.22 times the sum of their covalent radii plus 0.1 Å, and hollows of different stacking aren't told apart.", "search": "The learned potential PET-MAD began 18 scans and 40 guesses with the bonds half made, and refined the lowest, which it also tried at 24 other places. Another learned potential climbed from 32 copies of the lowest tops. DFT tried 3 of the lowest paths, and a lower one may exist. Moves between sites and conformers are taken to be faster than the step. One calculator jumped between all these structures, which is the likely cause of any warning on its trajectory's energy.", "known_errors": ["Against 15 barriers of small molecules on Ru, Rh, Ir and NiAl, derived from measurements (three are those of functionals that match molecular beams, one of them RPBE), the mean absolute error was 0.41 eV (46% of the mean size) in rev-vdW-DF2, 0.50 (55%) in r²SCAN+rVV10, 0.35 (39%) in optB88-vdW and 0.16 (18%) in RPBE. On average rev-vdW-DF2 put the 7 from the gas 0.56 eV (77%) too low, the 5 splittings on the surface 0.29 eV (31%) too low and the 3 recombinations 0.28 eV (22%) too high. In rev-vdW-DF2, 29 differences between them of over 0.2 eV (0.87 on average) were 58% off, and 86% had the right sign. So rev-vdW-DF2 missed our pass mark (0.2 eV and 25%, with differences under 50% off and 85% right in sign). RPBE met it. Trends between faces are barely tested. No measured case had a halogen, a precursor or a large ligand, or was on Mo or a silicide.", "A random 162 steps were searched again on PET-MAD alone, about three times as hard and from another seed. In rev-vdW-DF2 its top was over 0.1 eV lower (about 14% of a typical barrier) in 24, and that much higher in 11. Only 10 of the lower ones were converged saddles that lead to the products, and those were at most 0.5 eV lower.", "As a test of the program alone, VASP made r²SCAN+rVV10 single points on the same structures for 1099 steps of smaller fragments without spin. Its barriers differed from our DFT code's by a mean 0.004 eV (0.6% of their mean size), and by at most 0.03."], "outcome": "The top is a saddle that was converged on DFT's forces, with a negative curvature along its mode. DFT relaxations from its two sides gave the structures before and after it. Those could stop at 0.05 eV/Å, so either may be a shelf and no true minimum.", "top_above_the_reactants_eV": {"rev-vdW-DF2": 0.04, "r²SCAN+rVV10": 0.13, "optB88-vdW": 0.17, "RPBE": 0.35, "range": "0.31 eV, 180% of their mean size (0.13 eV without RPBE)"}, "reaction_energy_eV": {"rev-vdW-DF2": -0.45, "r²SCAN+rVV10": -0.49, "optB88-vdW": -0.38, "RPBE": -0.3, "range": "0.19 eV, 47% of their mean size (0.11 eV without RPBE)", "signs": "agree"}, "rates": {"about": "By transition-state theory, at kT/h over the highest in free energy of the top and the two sides, with no tunnelling, diffusion or count of equivalent paths. Where two fragments meet, a constant is per site, and is to be multiplied by both coverages. The adsorbate's atoms vibrate harmonically on a rigid slab, with imaginary modes and those under 50 cm⁻¹ raised to that, which understates the entropy of what is loosely bound.", "°C": [200, 300, 400], "forward": {"rev-vdW-DF2_zero_point_change_to_the_top_eV": -0.02, "rev-vdW-DF2_prefactor_over_the_top_at_300_°C_per_s": "1.9e+12", "log10_rate_constant_per_s": {"rev-vdW-DF2": [12.1, 12.2, 12.2], "r²SCAN+rVV10": [11.1, 11.4, 11.5], "optB88-vdW": [10.7, 11.0, 11.2], "RPBE": [8.7, 9.4, 9.8], "range": [3.4, 2.8, 2.4], "range_without_RPBE": [1.4, 1.2, 1.0]}}, "backward": {"rev-vdW-DF2_zero_point_change_to_the_top_eV": -0.01, "rev-vdW-DF2_prefactor_over_the_top_at_300_°C_per_s": "1.6e+12", "log10_rate_constant_per_s": {"rev-vdW-DF2": [7.1, 8.0, 8.7], "r²SCAN+rVV10": [5.7, 6.9, 7.7], "optB88-vdW": [6.5, 7.5, 8.2], "RPBE": [5.4, 6.6, 7.4], "range": [1.7, 1.4, 1.3], "range_without_RPBE": [1.4, 1.1, 1.0]}}}, "in_rev-vdW-DF2": {"apart": {"SiBr2I*": "Si to 1 Si", "Br*": "Br to 1 Si", "SiBrI*": "Si to 1 Mo and 1 Si"}, "along_the_path": {"before": {"eV_against_the_top_on_the_structures_mesh": -0.01, "parting_Br1–Si2_Å": 2.53, "bonded": "Br to 1 Si; Si to 1 Mo and 2 Si; I to 1 Si"}, "top": {"eV_against_the_top_on_the_structures_mesh": 0.0, "parting_Br1–Si2_Å": 2.75, "bonded": "Br to 1 Si; Si to 1 Mo and 2 Si; I to 1 Si"}, "after": {"eV_against_the_top_on_the_structures_mesh": -0.13, "parting_Br1–Si2_Å": 3.53, "bonded": "Br to 1 Si; Si to 1 Mo and 2 Si; I to 1 Si"}}, "at_the_top": {"bonds_to_the_slab_Å": {"Br1–Si(s)": [2.41], "Si2–Mo(s)": [2.44], "Si2–Si(s)": [2.71, 2.84], "I4–Si(s)": [2.85]}, "own_bonds_Å": {"Br1–Si2": 2.75, "Si2–Br3": 2.27, "Si2–I4": 2.63}, "bader_charge_e": -0.56, "bader_charges_e": {"Br1": -0.56, "Si2": 0.93, "Br3": -0.61, "I4": -0.32}, "work_function_eV": {"clean": 4.58, "with_it": 4.55}, "d_band_centre_of_the_bonded_atoms_when_clean_eV": -0.28, "largest_move_of_a_slab_atom_Å": 0.38, "wavenumbers_cm-1": "17 31 36 47 76 84 89 107 133 176 288 408", "structure_Å": "Br1 0.00 0.00 2.42; Si2 0.59 2.45 1.31; Br3 -1.09 3.36 2.54; I4 2.62 3.19 2.80; Si(s) -0.35 0.09 0.04; Mo(s) 0.97 1.99 -1.05; Si(s) 0.16 4.44 -0.49; Si(s) 3.13 3.33 0.00"}}, "doubts": ["Some of these results are doubtful; see the notes after them."], "notes_on_the_results": {"doubts": ["On a rigid slab the saddle has no imaginary mode, so its lowest one is left out of the rates."]}, "run_times": ["a search for a fragment's poses with the learned potential PET-MAD (88 atoms): 656 s on 16 vCPUs (Intel Xeon).", "a search for a step's saddles with the learned potential PET-MAD (88 atoms): 988 s on 16 vCPUs (AMD EPYC).", "rev-vdW-DF2 search for a saddle and its ends in our DFT code, with the learned potential PET-MAD choosing the steps, 2 runs (88 atoms): 230 to 385 s each on 16 vCPUs (AMD EPYC).", "rev-vdW-DF2 relaxation of a slab in our DFT code (84 atoms): 23 s on 16 vCPUs (AMD EPYC).", "rev-vdW-DF2 single point on a slab in our DFT code, with a search for lower electronic states, 3 runs (84 to 88 atoms): 16 to 193 s each on 16 vCPUs (AMD EPYC).", "r²SCAN+rVV10 single point on a slab in our DFT code, with a search for lower electronic states, 2 runs (84 to 88 atoms): 92 to 106 s each on 16 vCPUs (AMD EPYC).", "optB88-vdW single point on a slab in our DFT code, with a search for lower electronic states, 2 runs (84 to 88 atoms): 29 to 95 s each on 16 vCPUs (AMD EPYC, Intel Xeon).", "RPBE single point on a slab in our DFT code, with a search for lower electronic states, 2 runs (84 to 88 atoms): 39 to 41 s each on 16 vCPUs (AMD EPYC, Intel Xeon).", "searches for saddles and their ends with a learned potential, and not DFT (88 atoms): 6 s on one shared H100.", "rev-vdW-DF2 force constants of an adsorbate by finite differences in our DFT code (88 atoms): 268 s on 16 vCPUs (AMD EPYC)."]}